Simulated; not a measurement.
{"formula": "Ca2AmNbO6", "space_group": "Pc", "property": "band gap", "method": {"name": "HSE06, without phonons or spin–orbit coupling", "program": "our DFT code", "known_error": "We have no test on such magnets, and in our tests on four magnetic dioxides of actinides HSE06 missed the measured gap by 0.3 eV on average."}, "notes": ["The least direct gap is taken within one spin.", "With americium this gap may depend on the code: in our one test, of its diiodide, VASP's was 0.4 eV narrower than our DFT code's.", "HSE06 with spin–orbit coupling isn't set up here for magnets.", "Spin–orbit coupling, which is left out, splits a partly filled f shell, and may change this gap markedly.", "Coordinates of k are in the reciprocal axes of the conventional cell.", "The remaining notes are on the crystal's structure and ground state.", "Nearly all the compounds of Am from which the hull is built are copies of like elements' compounds, so a missing competing phase is likelier than usual.", "A partly filled 5f shell has several states in r²SCAN, and a calculation can end in one that is up to 0.1 eV per atom above the lowest, with another gap and another ranking of the magnetic orders. In our tests against measurement, r²SCAN bound trivalent americium too weakly, by about 0.8 eV for each Am atom, and tetravalent by 0.4. So it can make americium divalent where it really isn't.", "The ground state's moments on americium are the spins alone, without the orbital moments that spin–orbit coupling brings. In trivalent americium, the usual kind, the orbital moment cancels the spin, so americium may really have no moment.", "r²SCAN puts the filled 5f levels of americium too high and the empty ones too low, so the real gap may be much wider than r²SCAN's, as it was by 1.5 to 2 eV in our tests of three dioxides.", "The ground state's two gaps alone don't show whether spin–orbit coupling has inverted the bands.", "r²SCAN can choose the wrong magnetic order, or give one to a crystal that really has none."], "caution": "The crystal's structure or ground state is in some doubt; see the notes after the results.", "structure": {"cell": {"a": 5.613, "b": 5.877, "c": 9.82, "beta": 124.44}, "sites": [["Ca", "2a", 0, 0.193, 0], ["Ca", "2a", 0.2353, 0.2506, 0.7488], ["Am", "2a", 0.4686, 0.3022, 0.4901], ["Nb", "2a", 0.7353, 0.2466, 0.2484], ["O", "2a", 0.085, 0.0693, 0.3089], ["O", "2a", 0.394, 0.4113, 0.2074], ["O", "2a", 0.5104, 0.0493, 0.6833], ["O", "2a", 0.6195, 0.3023, 0.0209], ["O", "2a", 0.8446, 0.1874, 0.4819], ["O", "2a", 0.9805, 0.4749, 0.8232]], "relaxed_in": "r²SCAN", "starting_structure": "a guess, made by putting other elements into another crystal's structure, with its cell estimated from like compounds, by learned potentials and a fit to DFT's volumes"}, "values": {"band_gap_eV": 3.19, "gap_type": "indirect", "valence_top_at": "Γ", "conduction_bottom_at": "zone-boundary point k = (0, 0.5, 0)", "least_direct_gap_eV": 3.25, "least_direct_gap_at": "Γ", "band_gap_with_spin_orbit_eV": null}, "ground_state": {"method": "r²SCAN", "program": "our DFT code", "energy_above_hull_meV_per_atom": 22, "band_gap_eV": 0.56, "band_gap_with_spin_orbit_eV": 0.41, "magnetic_order": "ferromagnetic", "kind_of_order_is_decided_in_this_method": false}, "notes_on_the_results": {"notes": ["Both edges belong to the majority spin.", "The remaining notes are on the crystal's structure and ground state.", "The magnetic order is undecided, since the lowest states are too close to rank with confidence.", "The gap depends on the order: in r²SCAN and on the same k-points, another state, with opposed spins and no net moment, has a gap that is 0.10 eV wider."]}, "run_times": {"this_property": ["Our DFT code, HSE06 single point with band energies, 2 runs (20 atoms, 36 k-points, bands at 6 k-points, spin-polarised): 4.8 to 12 min each on 16 vCPUs.", "Our DFT code, PBEsol+U single point, 2 runs (20 atoms, 12 k-points, spin-polarised): 41 to 62 s each on 4 vCPUs (Intel Xeon).", "Our DFT code, PBEsol+U search for the lowest filling of the orbitals (20 atoms, 12 k-points, spin-polarised, light settings): 2.8 min on 4 vCPUs (Intel Xeon).", "Together these used 4.8 vCPU-hours."]}}